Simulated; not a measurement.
{"formula": "FeCo2Ni", "space_group": "Cmme", "property": "electric field gradients and quadrupole couplings", "method": {"name": "r²SCAN", "program": "our DFT code", "known_error": "In our tests on 74 crystals, none a known magnet or with a U, 83 quadrupole couplings lay typically 10% from the measured ones, but small ones can be far off, and in four salts with nearly degenerate d orbitals Fe's Mössbauer splittings were mostly 1.6 to 3 times too large."}, "notes": ["The gradients are for atoms at rest. Vzz is the tensor's principal value of largest size. A coupling is the size of eQVzz/h, for the isotope's tabulated quadrupole moment Q (Stone, IAEA, INDC(NDS)-0833, 2021). A site's number counts its element's sites in the structure's order.", "The gradient at Ni is less sure than the known error says. In our repeats of gradients over 0.3 × 10²¹ V/m² that passed our other checks, our DFT code's and VASP's sizes differed by over a quarter at 17 of 48 sites of Ni and 12 of 44 of Ir, against 4% of all others.", "The gradients are those of the magnetic state, whose order, uneven filling of the orbitals or slight distortion can give a site a gradient or an asymmetry that the structure's symmetry forbids. Where it makes a site's atoms differ, the largest is given. An NQR line leaves out the hyperfine field of that order, which would split it.", "The remaining notes are on the crystal's structure and ground state.", "r²SCAN puts the magnetic metals Cr, Fe and Co too low in energy beside many of their compounds, so one that has been made can seem unstable, most of all where that element is among its competing phases.", "r²SCAN can give a metal moments that are too large, or that the real one lacks, and can choose the wrong order."], "caution": "Some of these results are doubtful; see the notes after them.", "structure": {"cell": {"a": 4.99, "b": 6.993, "c": 5.039}, "sites": [["Fe", "4g", 0, 0.25, 0.2581], ["Co", "4a", 0.25, 0, 0], ["Co", "4g", 0, 0.25, 0.7584], ["Ni", "4b", 0.25, 0, 0.5]], "relaxed_in": "r²SCAN", "starting_structure": "a calculated one from the Alexandria database"}, "values": {"sites": {"Fe": {"Vzz_1e21_V_per_m2": 0.34, "asymmetry": 0.72}, "Co1": {"Vzz_1e21_V_per_m2": 2.86, "asymmetry": 0.23, "Vzz_axis": "along c (towards a neighbouring Ni)", "isotope": "59Co", "quadrupole_coupling_size_MHz": 29.0, "highest_NQR_line_MHz": 6.19}, "Co2": {"Vzz_1e21_V_per_m2": 2.28, "asymmetry": 0.08, "Vzz_axis": "along b", "isotope": "59Co", "quadrupole_coupling_size_MHz": 23.2, "highest_NQR_line_MHz": 4.96}, "Ni": {"Vzz_1e21_V_per_m2": -1.7, "asymmetry": 0.4, "isotope": "61Ni", "quadrupole_coupling_size_MHz": 6.64, "highest_NQR_line_MHz": 3.41}}}, "ground_state": {"method": "r²SCAN", "program": "our DFT code", "energy_above_hull_meV_per_atom": 84, "magnetic_order": "ferromagnetic"}, "notes_on_the_results": {"notes": ["By Löwdin's projections, Co1's d orbitals hold 7.78 electrons, and dxy + dx²−y² − (dxz + dyz)/2 − dz² is +0.09, with z along the axis of Vzz; Co2's d orbitals hold 7.75 electrons, and dxy + dx²−y² − (dxz + dyz)/2 − dz² is +0.08, with z along the axis of Vzz. These counts move charge from anions to cations, so they compare only between sites with like neighbours, and to about 0.03 electron. A positive imbalance makes Vzz more positive, but uneven p orbitals, which aren't counted, often outweigh it.", "At Fe and Ni, a coarser mesh of k-points may change the gradient by up to a quarter, or by 0.04 × 10²¹ V/m² where it is small.", "The remaining notes are on the crystal's structure and ground state.", "Another structure of this formula, one from Alexandria in space group P4/mmm, lies 18 meV per atom below the crystal."]}, "run_times": {"this_property": ["Our DFT code, r²SCAN single point with electric field gradients, 2 runs (8 atoms, spin-polarised): 2.1 min (4,624 k-points) and 2.8 min (2,160 k-points) on 16 vCPUs (Intel Xeon).", "Our DFT code, r²SCAN single point (8 atoms, 1,024 k-points, spin-polarised): 59 s on 16 vCPUs (Intel Xeon).", "Together these used 94 vCPU-minutes."]}}